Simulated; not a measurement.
{"step": "C2* → 2 C*", "face": "CoAl(110)", "about": "Part of a network of reactions for the thermal atomic layer deposition of CoAl on itself. The slab was cut from the crystal at rev-vdW-DF2's lattice (a = 2.839 Å), and is 6.2 Å thick, with its lowest 50% of atoms held and Al and Co outermost. It's the face that NiAl and RhAl have lowest in rev-vdW-DF2, and its surface energy is 5% above that of CoAl's own lowest, (210), at the middle of the film's range of chemical potentials. In rev-vdW-DF2's tests of this slab with Cl, CO and an adatom, a finer k-mesh than the energies' moved an energy of adsorption by up to 0.02 eV (0.8%), a wider cell (where the site was the same) by 0.006 eV (0.3%), and more held layers by 0.04 eV (1.9%), where the percentages are of those energies' mean size. The clean slab has no moment in rev-vdW-DF2, but r²SCAN+rVV10 has a magnetic state that is 41 meV an atom lower, which isn't used.", "method": "Plane-wave PAW DFT in our DFT code. rev-vdW-DF2 made the structures and vibrations, from starts that learned potentials proposed, and r²SCAN+rVV10, optB88-vdW and RPBE are single points on those structures. optB88-vdW is close kin to rev-vdW-DF2, so their agreement shows little, and RPBE has no dispersion, so it binds large fragments too weakly. A star marks what is adsorbed. Each fragment is alone in its cell on a clean face, where a film that grows is crowded and rough. Energies are electronic, with no zero-point energy unless they say so. The slab is Al32Co32, with its lowest 32 atoms held, in a cell of 0.91 nm² by 20 Å, with a dipole correction. Its k-mesh is 2×2 shifted for structures and 3×3 shifted for energies, which are extrapolated from a Gaussian smearing of 0.2 eV. Each energy had a search for lower electronic states. rev-vdW-DF2's also tested for a magnet, and the other methods have spin only where it found one. Wavenumbers are with the slab held still, so by the reduced mass the stretch of a bond to one of its atoms is too low, by up to about half where that atom is much the lighter. Reactants and products are each at their lowest found, and apart, from runs that aren't among those timed here. Atoms count as bonded within 1.22 times the sum of their covalent radii plus 0.1 Å, and hollows of different stacking aren't told apart.", "search": "The learned potential PET-MAD began 18 scans and 40 guesses with the bonds half made, and refined the lowest, which it also tried at 24 other places. Another learned potential climbed from 32 copies of the lowest tops. DFT tried 1 of the lowest paths, and a lower one may exist. Moves between sites and conformers are taken to be faster than the step. One calculator jumped between all these structures, which is the likely cause of any warning on its trajectory's energy.", "known_errors": ["Against 15 barriers of small molecules on Ru, Rh, Ir and NiAl, derived from measurements (three are those of functionals that match molecular beams, one of them RPBE), the mean absolute error was 0.41 eV (46% of the mean size) in rev-vdW-DF2, 0.50 (55%) in r²SCAN+rVV10, 0.35 (39%) in optB88-vdW and 0.16 (18%) in RPBE. On average rev-vdW-DF2 put the 7 from the gas 0.56 eV (77%) too low, the 5 splittings on the surface 0.29 eV (31%) too low and the 3 recombinations 0.28 eV (22%) too high. In rev-vdW-DF2, 29 differences between them of over 0.2 eV (0.87 on average) were 58% off, and 86% had the right sign. So rev-vdW-DF2 missed our pass mark (0.2 eV and 25%, with differences under 50% off and 85% right in sign). RPBE met it. Trends between faces are barely tested. No measured case had a halogen, a precursor or a large ligand, or was on Mo or a silicide.", "No measured case had B, Si, P, a bare cluster or a C–C scission, and the error in an energy of formation grows with each atom.", "A random 162 steps were searched again on PET-MAD alone, about three times as hard and from another seed. In rev-vdW-DF2 its top was over 0.1 eV lower (about 14% of a typical barrier) in 24, and that much higher in 11. Only 10 of the lower ones were converged saddles that lead to the products, and those were at most 0.5 eV lower.", "As a test of the program alone, VASP made r²SCAN+rVV10 single points on the same structures for 1099 steps of smaller fragments without spin. Its barriers differed from our DFT code's by a mean 0.004 eV (0.6% of their mean size), and by at most 0.03."], "outcome": "The top is a saddle that was converged on DFT's forces, with a negative curvature along its mode. DFT relaxations from its two sides gave the structures before and after it. Those could stop at 0.05 eV/Å, so either may be a shelf and no true minimum.", "top_above_the_reactants_eV": {"rev-vdW-DF2": 1.18, "r²SCAN+rVV10": 1.17, "optB88-vdW": 1.28, "RPBE": 1.53, "range": "0.36 eV, 28% of their mean size (0.11 eV without RPBE)"}, "reaction_energy_eV": {"rev-vdW-DF2": -0.5, "r²SCAN+rVV10": -0.77, "optB88-vdW": -0.38, "RPBE": -0.2, "range": "0.57 eV, 123% of their mean size (0.39 eV without RPBE)", "signs": "agree"}, "rates": {"about": "By transition-state theory, at kT/h over the highest in free energy of the top and the two sides, with no tunnelling, diffusion or count of equivalent paths. Where two fragments meet, a constant is per site, and is to be multiplied by both coverages. The adsorbate's atoms vibrate harmonically on a rigid slab, with imaginary modes and those under 50 cm⁻¹ raised to that, which understates the entropy of what is loosely bound.", "°C": [200, 300, 400], "forward": {"rev-vdW-DF2_zero_point_change_to_the_top_eV": -0.05, "rev-vdW-DF2_prefactor_over_the_top_at_300_°C_per_s": "5.3e+12", "log10_rate_constant_per_s": {"rev-vdW-DF2": [0.6, 2.8, 4.3], "r²SCAN+rVV10": [0.7, 2.9, 4.3], "optB88-vdW": [-0.5, 1.8, 3.5], "RPBE": [-3.1, -0.4, 1.6], "range": [3.8, 3.3, 2.7], "range_without_RPBE": [1.2, 1.1, 0.8]}}, "backward": {"rev-vdW-DF2_zero_point_change_to_the_top_eV": -0.06, "rev-vdW-DF2_prefactor_over_the_top_at_300_°C_per_s": "1.2e+13", "log10_rate_constant_per_s": {"rev-vdW-DF2": [-4.3, -1.2, 0.9], "r²SCAN+rVV10": [-7.0, -3.5, -1.0], "optB88-vdW": [-4.2, -1.1, 1.1], "RPBE": [-4.9, -1.7, 0.6], "range": [2.8, 2.4, 2.1], "range_without_RPBE": [2.8, 2.4, 2.1]}}}, "in_rev-vdW-DF2": {"apart": {"C2*": "C to 1 Al and 2 Co (×2)", "C*": "C to 3 Al and 2 Co"}, "along_the_path": {"before": {"eV_against_the_top_on_the_structures_mesh": -0.87, "parting_C1–C2_Å": 1.43, "bonded": "C to 2 Al and 3 Co; C to 2 Al and 4 Co"}, "top": {"eV_against_the_top_on_the_structures_mesh": 0.0, "parting_C1–C2_Å": 2.0, "bonded": "C to 2 Al and 3 Co; C to 3 Al and 2 Co"}, "after": {"eV_against_the_top_on_the_structures_mesh": -0.53, "parting_C1–C2_Å": 2.79, "bonded": "C to 2 Al and 3 Co; C to 3 Al and 2 Co"}}, "at_the_top": {"bonds_to_the_slab_Å": {"C1–Co(s)": [1.89, 1.91, 2.0], "C1–Al(s)": [1.97, 1.97], "C2–Co(s)": [1.76, 1.79], "C2–Al(s)": [2.1, 2.18, 2.31]}, "bader_charge_e": "not given, as its basins were doubtful", "work_function_eV": {"clean": 5.0, "with_it": 4.79}, "d_band_centre_of_the_bonded_atoms_when_clean_eV": -0.78, "largest_move_of_a_slab_atom_Å": 0.88, "wavenumbers_cm-1": "135 312 369 520 722 816", "structure_Å": "C1 0.00 0.00 -0.07; C2 1.98 0.06 0.22; Co(s) -0.20 -0.11 -2.06; Al(s) 0.73 1.70 0.62; Al(s) -1.28 -1.49 0.13; Co(s) -1.60 1.03 -0.18; Co(s) 1.17 -1.48 -0.22; Al(s) 2.24 -0.03 -2.07; Al(s) 3.77 -1.16 -0.01; Co(s) 3.14 1.35 -0.10"}}, "doubts": ["Some of these results are doubtful; see the notes after them."], "notes_on_the_results": {"doubts": ["C2* had the program's warning on its electronic state: unconfirmed nonmagnetic state.", "On a rigid slab the saddle has no imaginary mode, so its lowest one is left out of the rates.", "The top moves an atom of the slab by 0.88 Å, so it doesn't simply lie on the face as that was cut."]}, "run_times": ["a search for a fragment's poses with the learned potential PET-MAD (66 atoms): 77 s on 16 vCPUs (AMD EPYC).", "a search for a step's saddles with the learned potential PET-MAD (66 atoms): 445 s on 16 vCPUs (AMD EPYC).", "rev-vdW-DF2 search for a saddle and its ends in our DFT code, with the learned potential PET-MAD choosing the steps (66 atoms): 286 s on 16 vCPUs (AMD EPYC).", "rev-vdW-DF2 relaxation of a slab in our DFT code (64 atoms): 17 s on 16 vCPUs (AMD EPYC).", "rev-vdW-DF2 single point on a slab in our DFT code, with a search for lower electronic states, 3 runs (64 to 66 atoms): 13 to 391 s each on 16 vCPUs (AMD EPYC).", "r²SCAN+rVV10 single point on a slab in our DFT code, with a search for lower electronic states, 2 runs (64 to 66 atoms): 79 to 106 s each on 16 vCPUs (AMD EPYC).", "optB88-vdW single point on a slab in our DFT code, with a search for lower electronic states, 2 runs (64 to 66 atoms): 28 to 39 s each on 16 vCPUs (AMD EPYC).", "RPBE single point on a slab in our DFT code, with a search for lower electronic states, 2 runs (64 to 66 atoms): 27 to 32 s each on 16 vCPUs (AMD EPYC).", "searches for saddles and their ends with a learned potential, and not DFT (66 atoms): 21 s on one shared H100.", "rev-vdW-DF2 force constants of an adsorbate by finite differences in our DFT code (66 atoms): 153 s on 16 vCPUs (AMD EPYC)."]}